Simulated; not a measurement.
{"formula": "C11H12CuMoN2O9P2", "space_group": "P-1", "property": "Bader charges", "method": {"name": "r²SCAN+rVV10, with Bader's analysis of the density", "program": "our DFT code", "known_error": "In our tests on over 100 crystals, our DFT code's and VASP's mean charges of an element differed by 0.01 e in the median, and by about 0.3 e at most, in perchlorates, where our DFT code's match a calculation with all the electrons."}, "notes": ["Sites are numbered by element in the order of the structure's list, and are given only where an element's atoms differ by 0.05 e or more.", "A Bader charge is not an oxidation state: in a salt it's usually smaller, and in an alloy it also counts how the atoms share the space.", "Our own script averages the atoms' charges, and gives any maximum of the density on a bond between two like atoms of a non-metal or metalloid to those atoms.", "The remaining notes are on the crystal's structure and ground state.", "r²SCAN binds monovalent Cu in oxides too weakly against divalent Cu and the metal, by about 0.1 eV for each Cu atom in our test against measurement. So it makes Cu₂O unstable against CuO and Cu, though the real one is stable.", "Without a U, the gap in r²SCAN+rVV10 of a compound with moments on an open d shell can be several times too narrow.", "r²SCAN+rVV10 can choose the wrong magnetic order, or give one to a crystal that really has none."], "caution": "The crystal's structure or ground state is in some doubt; see the notes after the results.", "structure": {"cell": {"a": 8, "b": 8.622, "c": 11.779, "alpha": 82.06, "beta": 76.99, "gamma": 75.06}, "sites": [["N", "2i", 0.1912, 0.3511, 0.4697], ["N", "2i", 0.3039, 0.5926, 0.3505], ["H", "2i", 0.0423, 0.3693, 0.0047], ["H", "2i", 0.0661, 0.0767, 0.6809], ["H", "2i", 0.116, 0.1444, 0.4612], ["H", "2i", 0.1194, 0.2639, 0.803], ["H", "2i", 0.1426, 0.887, 0.0798], ["H", "2i", 0.1753, 0.6941, 0.0869], ["H", "2i", 0.2152, 0.1988, 0.9683], ["H", "2i", 0.2157, 0.5113, 0.7088], ["H", "2i", 0.2978, 0.7128, 0.6115], ["H", "2i", 0.3808, 0.7028, 0.1875], ["H", "2i", 0.4077, 0.932, 0.482], ["H", "2i", 0.4495, 0.9292, 0.2643], ["Cu", "2i", 0.2382, 0.4095, 0.2996], ["Mo", "2i", 0.3281, 0.7715, 0.8629], ["C", "2i", 0.1116, 0.1831, 0.6407], ["C", "2i", 0.1378, 0.2192, 0.5206], ["C", "2i", 0.1395, 0.2895, 0.7091], ["C", "2i", 0.1581, 0.2884, 0.0321], ["C", "2i", 0.1938, 0.4273, 0.6564], ["C", "2i", 0.2203, 0.4544, 0.5351], ["C", "2i", 0.2817, 0.5922, 0.4677], ["C", "2i", 0.3172, 0.7138, 0.5176], ["C", "2i", 0.3635, 0.7102, 0.2805], ["C", "2i", 0.3787, 0.8365, 0.4444], ["C", "2i", 0.4025, 0.8356, 0.3243], ["P", "2i", 0.085, 0.1824, 0.1716], ["P", "2i", 0.3132, 0.405, 0.0321], ["O", "2i", 0.1231, 0.7589, 0.804], ["O", "2i", 0.1416, 0.0044, 0.1636], ["O", "2i", 0.1458, 0.2369, 0.2698], ["O", "2i", 0.148, 0.7928, 0.0349], ["O", "2i", 0.2496, 0.503, 0.1397], ["O", "2i", 0.2925, 0.9745, 0.8582], ["O", "2i", 0.3241, 0.5176, 0.921], ["O", "2i", 0.4796, 0.7218, 0.7363], ["O", "2i", 0.4893, 0.2794, 0.0373]], "relaxed_in": "r²SCAN+rVV10", "starting_structure": "a measured one from the Crystallography Open Database"}, "values": {"mean_charges_e": {"N": -1.32, "H": 0.2, "Cu": 1.23, "Mo": 2.83, "C": 0.06, "P": 3.67, "O": -1.32}, "charges_of_unlike_sites_e": {"H1": 0.07, "H2": 0.13, "H3": 0.13, "H4": 0.11, "H5": 0.67, "H6": 0.63, "H7": 0.12, "H8": 0.12, "H9": 0.13, "H10": 0.14, "H11": 0.06, "H12": 0.13, "C1": -0.01, "C2": 0.51, "C3": -0.01, "C4": -1.35, "C5": -0.01, "C6": 0.51, "C7": 0.5, "C8": -0.01, "C9": 0.55, "C10": -0.02, "C11": 0.01, "O1": -1.41, "O2": -1.53, "O3": -1.49, "O4": -1.28, "O5": -1.48, "O6": -0.83, "O7": -1.51, "O8": -0.91, "O9": -1.45}, "mean_basin_volumes_Å3": {"N": 12.5, "H": 5.0, "Cu": 10.2, "Mo": 9.1, "C": 10.6, "P": 3.4, "O": 16.1}}, "ground_state": {"method": "r²SCAN+rVV10", "program": "our DFT code", "energy_above_hull_meV_per_atom": 182, "magnetic_order": "ferromagnetic", "kind_of_order_is_decided_in_this_method": false}, "notes_on_the_results": {"notes": ["The basins leave out 2% of the cell, where the density is under 0.001 electrons per bohr³.", "The remaining notes are on the crystal's structure and ground state.", "The magnetic order is undecided, since the lowest states are too close to rank with confidence."]}, "run_times": {"this_property": ["Our DFT code, r²SCAN+rVV10 single point with Bader charges (76 atoms, 60 k-points, spin-polarised): 4.2 min on 16 vCPUs (AMD EPYC)."]}}